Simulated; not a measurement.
{"formula": "Y3MgIr8", "space_group": "R3m", "property": "electric field gradients and quadrupole couplings", "method": {"name": "r²SCAN", "program": "dft", "known_error": "These runs use's own PAW data, which differ from the ground state's."}, "notes": ["The gradients are for atoms at rest. Vzz is the tensor's principal value of largest size. A coupling is the size of eQVzz/h, for the isotope's tabulated quadrupole moment Q (Stone, IAEA, INDC(NDS)-0833, 2021). A site's number counts its element's sites in the structure's order.", "Spin–orbit coupling is left out, which can move the gradients at and beside Ir. In our tests it moved some heavy elements' by next to nothing, and Bi's in Bi₂Se₃ by over half."], "caution": "Some of these results are doubtful; see the notes after them.", "values": {"sites": {"Y1": {"Vzz_1e21_V_per_m2": 0.07, "asymmetry": 0.0}, "Y2": {"Vzz_1e21_V_per_m2": 0.11, "asymmetry": 0.0}, "Y3": {"Vzz_1e21_V_per_m2": 0.81, "asymmetry": 0.0}, "Mg": {"Vzz_1e21_V_per_m2": -0.13, "asymmetry": 0.0, "isotope": "25Mg", "quadrupole_coupling_size_MHz": 0.648, "highest_NQR_line_MHz": 0.194}, "Ir1": {"Vzz_1e21_V_per_m2": -20.9, "asymmetry": 0.0, "Vzz_axis": "along c", "isotope": "191Ir", "quadrupole_coupling_size_MHz": 413, "highest_NQR_line_MHz": 206}, "Ir2": {"Vzz_1e21_V_per_m2": -21.5, "asymmetry": 0.0, "Vzz_axis": "along c", "isotope": "191Ir", "quadrupole_coupling_size_MHz": 424, "highest_NQR_line_MHz": 212}, "Ir3": {"Vzz_1e21_V_per_m2": -23.1, "asymmetry": 0.02, "Vzz_axis": "at 35° to its shortest bond (to Ir)", "isotope": "191Ir", "quadrupole_coupling_size_MHz": 456, "highest_NQR_line_MHz": 228}, "Ir4": {"Vzz_1e21_V_per_m2": -21.1, "asymmetry": 0.01, "Vzz_axis": "at 35° to its shortest bond (to Ir)", "isotope": "191Ir", "quadrupole_coupling_size_MHz": 416, "highest_NQR_line_MHz": 208}}}, "structure": {"cell": {"a": 5.295, "c": 25.957}, "sites": [["Y", "3a", 0, 0, 0], ["Y", "3a", 0, 0, 0.1272], ["Y", "3a", 0, 0, 0.5066], ["Mg", "3a", 0, 0, 0.6295], ["Ir", "3a", 0, 0, 0.315], ["Ir", "3a", 0, 0, 0.8152], ["Ir", "9b", 0.1671, 0.8329, 0.398], ["Ir", "9b", 0.1669, 0.8331, 0.8993]], "relaxed_in": "r²SCAN", "starting_structure": "a calculated one from the Alexandria database"}, "ground_state": {"method": "r²SCAN", "program": "dft", "energy_above_hull_meV_per_atom": 7, "magnetic_order": "none"}, "notes_on_the_results": {"notes": ["By Löwdin's projections in the DFT code, Ir2's d orbitals hold 8.00 electrons, and dxy + dx²−y² − (dxz + dyz)/2 − dz² is +0.29, with z along the axis of Vzz; Ir3's d orbitals hold 8.02 electrons, and dxy + dx²−y² − (dxz + dyz)/2 − dz² is +0.28, with z along the axis of Vzz; Ir4's d orbitals hold 8.03 electrons, and dxy + dx²−y² − (dxz + dyz)/2 − dz² is +0.31, with z along the axis of Vzz. These counts move charge from anions to cations, so they compare only between sites with like neighbours, and to about 0.03 electron. A positive imbalance makes Vzz more positive, but uneven p orbitals, which aren't counted, often outweigh it.", "The gradient at Ir1, Ir2, Ir3 and Ir4 is less sure than the known error says.", "At Y1, Y2, Y3 and Mg, a coarser mesh of k-points may change the gradient by up to a quarter, or by 0.04 × 10²¹ V/m² where it is small."]}, "run_times": {"this_property": ["r²SCAN single point with electric field gradients (12 atoms, 864 k-points): 3.0 min on 4 vCPUs (Intel Xeon).", "r²SCAN single point with electric field gradients on a coarser k-mesh as a check (12 atoms, 500 k-points): 67 s on 4 vCPUs (Intel Xeon).", "r²SCAN single point (12 atoms, 500 k-points): 55 s on 4 vCPUs (AMD EPYC).", "Together these used 20 vCPU-minutes."]}}